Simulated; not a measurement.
{"formula": "K2AgLaCl6", "space_group": "P2_1/c", "property": "electric field gradients and quadrupole couplings", "method": {"name": "r²SCAN+rVV10", "program": "dft", "known_error": "In our tests on 74 crystals, 83 quadrupole couplings of various elements lay typically 10% from the measured ones, and within 25% four times in five, though small ones can be far off."}, "notes": ["The gradients are for atoms at rest. Vzz is the tensor's principal value of largest size. A coupling is the size of eQVzz/h, for the isotope's tabulated quadrupole moment Q (Stone, IAEA, INDC(NDS)-0833, 2021). A site's number counts its element's sites in the structure's order.", "The remaining notes are on the crystal's structure and ground state.", "r²SCAN+rVV10 puts Cu's and Ag's filled d levels too high, so such a compound's gap is typically 1 to 2 eV too narrow, and can close."], "values": {"sites": {"K": {"Vzz_1e21_V_per_m2": -0.87, "asymmetry": 0.51, "isotope": "39K", "quadrupole_coupling_size_MHz": 1.27, "highest_NQR_line_MHz": 0.664}, "Ag": {"Vzz_1e21_V_per_m2": 1.6, "asymmetry": 0.68}, "La": {"Vzz_1e21_V_per_m2": -1.46, "asymmetry": 0.7, "isotope": "139La", "quadrupole_coupling_size_MHz": 7.25, "highest_NQR_line_MHz": 1.47}, "Cl1": {"Vzz_1e21_V_per_m2": 3.82, "asymmetry": 0.23, "Vzz_axis": "towards a neighbouring Ag", "isotope": "35Cl", "quadrupole_coupling_size_MHz": 7.55, "highest_NQR_line_MHz": 3.8}, "Cl2": {"Vzz_1e21_V_per_m2": 4.15, "asymmetry": 0.16, "Vzz_axis": "at 18° to its shortest bond (to Ag)", "isotope": "35Cl", "quadrupole_coupling_size_MHz": 8.19, "highest_NQR_line_MHz": 4.11}, "Cl3": {"Vzz_1e21_V_per_m2": 4.22, "asymmetry": 0.39, "Vzz_axis": "towards a neighbouring Ag", "isotope": "35Cl", "quadrupole_coupling_size_MHz": 8.34, "highest_NQR_line_MHz": 4.28}}}, "structure": {"cell": {"a": 7.13, "b": 7.719, "c": 12.344, "beta": 122.95}, "sites": [["K", "4e", 0.2114, 0.0857, 0.7457], ["Ag", "2a", 0, 0, 0], ["La", "2d", 0.5, 0, 0.5], ["Cl", "4e", 0.1258, 0.1914, 0.443], ["Cl", "4e", 0.256, 0.6942, 0.4413], ["Cl", "4e", 0.3641, 0.0365, 0.2436]], "relaxed_in": "r²SCAN+rVV10", "starting_structure": "a calculated one from the Alexandria database"}, "ground_state": {"method": "r²SCAN+rVV10", "program": "dft", "energy_above_hull_meV_per_atom": 60, "magnetic_order": "none"}, "notes_on_the_results": {"notes": ["By Löwdin's projections, Cl1's p orbital along the axis of Vzz holds 1.81 electrons, and the two across it 1.89 each on average; Cl2's p orbital along the axis of Vzz holds 1.80 electrons, and the two across it 1.89 each on average; Cl3's p orbital along the axis of Vzz holds 1.80 electrons, and the two across it 1.89 each on average. These counts move charge from anions to cations, so they compare only between sites with like neighbours, and to about 0.03 electron. In our tests an imbalance of under 0.2 electron followed the gradient poorly."]}, "run_times": {"this_property": ["r²SCAN+rVV10 single point with electric field gradients (20 atoms, 72 k-points): 20 s on 16 vCPUs (Intel Xeon).", "r²SCAN+rVV10 single point (20 atoms, 72 k-points): 20 s on 16 vCPUs (Intel Xeon).", "Together these used 11 vCPU-minutes."]}}